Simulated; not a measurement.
{"material": "amorphous La₄₅Al₃₉Hf₁₆ oxide", "nominal_atomic_percent": {"Al": 15.12, "Hf": 6.2, "La": 17.44, "O": 61.24}, "how_its_cells_were_made": "The learned potential PET-MAD-S 1.6 cooled 6 melts of about 98 atoms (starting temperature 3400 to 4100 K) at 75 to 91 K/ps, with its pressure corrected to DFT's, to 45% of their starting temperature, and then to 300 K in a few ps. VASP, in r²SCAN+rVV10 without spin, then relaxed each glass's atoms and volume at 0 K. Springs kept the hot anions from pairing. So fast a quench leaves more disorder than a real glass has, and the composition may really crystallise or unmix.", "cells": 6, "density": {"method": "The volume that VASP's r²SCAN+rVV10 gave after the learned potential's quench.", "known_error": "It was 4% from the measured density (root mean square) in 45 oxide glasses and dense films.", "g_per_cm3": 5.8}, "thermal_conductivity": {"method": "Calculated by the harmonic theory of Allen and Feldman, in r²SCAN+rVV10 without spin, by our plane-wave PAW DFT code. That relaxed each cell's atoms again at its volume, to 0.003 eV/Å, and found its force constants by perturbation theory, at 500 eV and Γ. They were interpolated to 4×4×4 wavevectors, with the long-ranged forces of the Born charges. A mode's diffusivity sums its couplings to the others by the heat flux, and we gave that sum's delta function a Gaussian's standard deviation of 1.1 meV, which is four spacings of the lower half of the modes. The modes have Bose–Einstein statistics, and the structure is frozen at every temperature. Anharmonicity, the long free paths of sound waves, any electrons' heat and a film's interfaces are left out.", "known_error": "It usually reads low, and it failed its check on films. For about 55 bulk oxide glasses at room temperature, it gave a median 0.8 of the measured value, and 0.65 to 1.1 for eight in ten. About a quarter of those were measured as diffusivities, which we multiplied by our own heat capacities. For 19 oxide and nitride films the median was 0.8 too, but that range was 0.5 to 1.6, and it predicted the changes between one laboratory's films no better than assuming none. In–Zn and In–Ga–Zn oxides read 0.45 to 0.75, and no oxide of Hf or Zr could be checked. Other temperatures are nearly unchecked, and the cold values can be much lower still, as Si₃N₄'s was at 100 K.", "numerical_tests": "In tests on three to fourteen oxide cells each, other k-points, a higher cutoff or HSE06 moved the value at 300 K by under 2%. Twice the atoms moved Al₂O₃'s by 2%, and SiO₂'s by −1 ± 8%. VASP's force constants, with our own sum, agreed within 3% in two cells.", "cautions": ["Some of these results are doubtful; see the notes after them."], "at_300_k_w_per_m_k": 0.77, "its_standard_error_over_the_cells": 0.01, "by_cell_at_300_k_w_per_m_k": {"1": 0.821, "2": 0.751, "3": 0.769, "4": 0.742, "5": 0.784, "6": 0.755}, "thermal_diffusivity_at_300_k_mm2_per_s": 0.346, "by_temperature_w_per_m_k": {"100 K": 0.392, "150 K": 0.538, "200 K": 0.644, "250 K": 0.718, "300 K": 0.77, "400 K": 0.835, "500 K": 0.871, "600 K": 0.893}, "notes_on_the_results": {"cautions": ["In cell 6, the Bragg reflections are near or over our limit for a glass, so there may be some crystalline order.", "In cells 3 and 6, some interpolated modes away from Γ are imaginary, and are left out."]}}, "minimum_thermal_conductivity": {"method": "Cahill and Pohl's formula, for comparison, with the speeds of sound from Voigt's averages of VASP's r²SCAN+rVV10 elastic constants. For those a learned potential proposed how the ions follow a strain.", "known_error": "For about 75 oxides and nitrides, the value at 300 K was a median 1.0 times the measured one, and 0.7 to 1.6 for eight in ten. Such cells' Young's moduli average about a fifth under the measured ones, so the speeds are probably a tenth low.", "longitudinal_and_transverse_speeds_km_per_s": [4.98, 2.6], "at_300_k_w_per_m_k": 0.88, "at_high_temperature_w_per_m_k": 0.97}, "thermodynamics": {"method": "Our harmonic sums over the same r²SCAN+rVV10 modes of our DFT code, at constant volume.", "known_error": "They weren't checked against measurements. They leave out anharmonicity, expansion, the glass transition and the configurational entropy.", "heat_capacity_j_per_g_k": {"100 K": 0.167, "150 K": 0.245, "200 K": 0.305, "250 K": 0.35, "300 K": 0.383, "400 K": 0.427, "500 K": 0.452, "600 K": 0.467}, "vibrational_entropy_at_300_k_j_per_k_and_mole_of_atoms": 20.7, "zero_point_energy_mev_per_atom": 68.1}, "vibrations": {"method": "Our sums over the same harmonic r²SCAN+rVV10 modes and Allen–Feldman diffusivities of our DFT code, with the cells pooled. A participation ratio is 1 where all atoms share a mode's energy equally.", "known_error": "They weren't checked against measurements. In four cells of various glasses, VASP's wavenumbers agreed within about 5 cm⁻¹ (root mean square). So small a cell describes the lowest band poorly, and overstates a localised mode's participation ratio.", "columns": ["per cent of the modes", "their mean diffusivity in mm²/s", "per cent of the conductivity at 300 K", "their mean participation ratio at Γ", "per cent of the infrared intensity at Γ, by the Born charges of every cell"], "by_wavenumber_per_cm": {"0 to 50": [2.1, 0.811, 6.4, 0.17, 0.2], "50 to 100": [8.9, 0.482, 16.2, 0.21, 1.3], "100 to 150": [10.0, 0.386, 14.3, 0.26, 3.1], "150 to 200": [8.7, 0.327, 10.3, 0.37, 5.7], "200 to 250": [8.3, 0.289, 8.4, 0.41, 8.7], "250 to 300": [7.9, 0.309, 8.1, 0.39, 9.8], "300 to 350": [7.7, 0.332, 8.0, 0.38, 10.0], "350 to 400": [7.1, 0.357, 7.4, 0.38, 8.8], "400 to 450": [6.5, 0.34, 6.0, 0.36, 7.6], "450 to 500": [5.6, 0.334, 4.8, 0.34, 7.8], "500 to 550": [4.9, 0.319, 3.6, 0.31, 3.9], "550 to 600": [3.9, 0.254, 2.1, 0.28, 4.5], "600 to 650": [3.3, 0.173, 1.1, 0.2, 4.5], "650 to 700": [3.2, 0.155, 0.9, 0.17, 5.5], "700 to 750": [3.7, 0.158, 0.9, 0.14, 6.1], "750 to 800": [3.5, 0.176, 0.8, 0.16, 4.7], "800 to 850": [2.6, 0.181, 0.6, 0.11, 4.5], "850 to 900": [1.4, 0.157, 0.2, 0.07, 2.1], "900 to 950": [0.7, 0.04, 0.0, 0.04, 0.9], "950 to 1000": [0.1, 0.068, 0.0, 0.02, 0.2]}}, "dielectric_response": {"method": "Perturbation theory in r²SCAN+rVV10 by our DFT code, on a shifted 2×2×2 mesh, with the ions' part from the harmonic modes at Γ. One soft mode can dominate that part in a cell, so these are medians over every cell.", "known_error": "These weren't themselves checked against measurements. In 356 oxide cells both constants were a median 2% above those of a method in VASP, whose static constant erred by about 25% against measured oxides. That one was 1.6 to 1.8 times too high for five of nine films with much La or Zr, and only 0.4 to 0.6 of the four highest measured constants, those of Nb₂O₅, SrTa₂O₆, LaLuO₃ and a bismuth borate.", "electronic_dielectric_constant": 3.72, "static_dielectric_constant": 17.8, "mean_born_charges_e": {"Al": 2.75, "Hf": 4.57, "La": 4.04, "O": -2.29}}, "run_times": ["r²SCAN+rVV10 relaxation, perturbation theory with a field and Allen–Feldman sums in our DFT code, 6 runs (98 atoms): 506 to 728 s each on 16 vCPUs (AMD EPYC)."]}